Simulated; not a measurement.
{"formula": "Li2ZnGe", "space_group": "F-43m", "property": "an insulator's gap by self-consistent GW, with excitons in the screening", "method": {"name": "QSGW with the vertex, starting from the crystal as relaxed in r²SCAN", "program": "VASP 6.6.1; our DFT code", "as_run": ["QSGW with the vertex, by VASP on top of our DFT code's G₀W₀, on the structure that r²SCAN relaxed in our DFT code, without spin–orbit coupling or phonons. Starting from HSE06, the levels and orbitals are iterated in both G and the screening, first plainly and then with the attraction between electrons and holes in the screening."], "by_quantity": ["band gap, least direct gap: QSGW with the vertex"], "in_general": "Quasiparticle self-consistent GW, with a vertex that adds the attraction between electrons and holes to its screening, and so removes most of plain QSGW's excess. A like method missed measured gaps by 0.3 eV on average over 101 crystals (Großmann and colleagues, 2025). Spin–orbit coupling and phonons, which both narrow gaps, are left out. Our DFT code calculates the first step and VASP the further cycles. Our own scripts extrapolate the first step in plane waves and k-points, add the cycles' change, corrected for their coarse mesh, and interpolate onto denser bands."}, "notes": ["QSGW with the vertex, by VASP on top of our DFT code's G₀W₀, on the structure that r²SCAN relaxed in our DFT code, without spin–orbit coupling or phonons. Starting from HSE06, the levels and orbitals are iterated in both G and the screening, first plainly and then with the attraction between electrons and holes in the screening.", "The attraction between electrons and holes makes the electrons screen more strongly, and that is what narrows the gap."], "structure": {"cell": {"a": 6.099}, "sites": [["Li", "4a", 0, 0, 0], ["Li", "4c", 0.25, 0.25, 0.25], ["Zn", "4b", 0.5, 0.5, 0.5], ["Ge", "4d", 0.75, 0.75, 0.75]], "relaxed_in": "r²SCAN", "starting_structure": "a measured one from the Crystallography Open Database"}, "values": {"band_gap_by_QSGW_with_the_vertex_in_eV": 0.44, "least_direct_gap_by_QSGW_with_the_vertex_in_eV": 1.32}, "notes_on_the_results": {"notes": ["Band gap by QSGW with the vertex: 0.44 eV, indirect, from Γ to X. The least direct gap is 1.32 eV, at Γ.", "Between the two edge states HSE06 gives a gap of 0.36 eV, one step of GW from it gives 0.46, QSGW gives 0.51 and QSGW with the vertex gives 0.44."], "on_the_method": {"caveats": ["The vertex's step is from 64 k-points, with 14 filled bands and 11 empty ones. The numerical error is about ±0.11 eV, its largest part from the first step's extrapolations."], "uncertainty_of_the_calculation": {"band gap": "0.11 eV"}}}, "run_times": {"this_calculation": ["Our DFT code, G₀W₀@HSE06 quasiparticle energies with their ground state, 3 runs (4 atoms, 145 bands, 100 eV screening cutoff): from 4 s (2×2×2 k-mesh) to 32 s (7×7×7 k-mesh) on 4 vCPUs (AMD EPYC), summing to 50 s.", "Our DFT code, G₀W₀@HSE06 quasiparticle energies with their ground state, 3 runs (4 atoms, 2×2×2 k-mesh): from 10 s (1,050 bands, 400 eV screening cutoff) to 16 s (1,912 bands, 600 eV screening cutoff) on 16 vCPUs, summing to 41 s.", "Our DFT code, r²SCAN single point with band energies, 2 runs (4 atoms, 7×7×7 k-mesh): 3 s (bands at 25 k-points) and 3 s (bands at 2 k-points) on 4 vCPUs (AMD EPYC)."]}}